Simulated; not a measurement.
{"formula": "Sr2BiSbO6", "space_group": "P2_1/c", "property": "refractive index and optical absorption", "method": {"name": "r²SCAN by independent particles, moved to HSE06's gap, without excitons, local fields, phonons or spin–orbit coupling", "program": "dft", "known_error": "In our tests on 54 crystals with direct gaps over 1.2 eV, it missed the refractive index measured below the gap by 3% on average, while Abbe numbers were about a quarter too high, and absorption near the edge was often only half the measured."}, "notes": ["The onsets share the error of HSE06's gap. In our tests on 56 compounds of Tl, Pb or Bi, HSE06 without spin–orbit coupling missed the measured gap by 0.5 eV on average, and was usually too wide.", "Coordinates of k are in the reciprocal axes of the conventional cell.", "The remaining notes are on the crystal's structure and ground state.", "With spin–orbit coupling a gap in r²SCAN is usually too narrow, so it needn't be nearer the real one than the gap without."], "caution": "Some of these results are doubtful; see the notes after them.", "values": {"refractive_index_at_long_wavelengths": 2.1, "electronic_permittivity": 4.41, "refractive_index_at_589_nm": 2.17, "refractive_index_at_589_nm_by_polarisation": {"at 17° from c": 2.16, "along b": 2.18, "at 18° from a": 2.18}, "birefringence_at_long_wavelengths": 0.016, "birefringence_at_589_nm": 0.017, "abbe_number": 20, "onset_of_direct_absorption_at_1_per_μm_eV": 3.98, "onset_above_band_gap_eV": 0.79, "onset_of_direct_absorption_at_10_per_μm_eV": 4.06, "direct_absorption_at_589_nm_per_μm": 0, "efficiency_of_an_ideal_solar_cell_0.5_μm_thick_by_direct_absorption_percent": 0.0}, "structure": {"cell": {"a": 5.867, "b": 5.999, "c": 10.189, "beta": 124.9}, "sites": [["Sr", "4e", 0.2614, 0.045, 0.7497], ["Bi", "2a", 0, 0, 0], ["Sb", "2d", 0.5, 0, 0.5], ["O", "4e", 0.1774, 0.0343, 0.2713], ["O", "4e", 0.2719, 0.6879, 0.0462], ["O", "4e", 0.3715, 0.2267, 0.0539]], "relaxed_in": "r²SCAN", "starting_structure": "a calculated one from the Alexandria database"}, "ground_state": {"method": "r²SCAN", "program": "dft", "energy_above_hull_meV_per_atom": 5, "magnetic_order": "none"}, "notes_on_the_results": {"notes": ["Every transition is moved up by 0.70 eV, which makes the least direct gap 3.98 eV, as in HSE06. The band gap in HSE06 is 3.19 eV, and without phonons nothing is absorbed between the two.", "The transition across r²SCAN's least direct gap, at the zone-boundary point k = (0, 0.5, 0.5), is allowed: its Kane energy 2|p|²/m is 1.74 eV, as a mean over polarisations. Several states lie at each end, and the Kane energy is summed over those at one end.", "The polarisations' onsets lie close together: their spread, from where one reaches 1 per μm to where all do, is 0.01 eV.", "Up to 11 eV, the mean ε₂, smoothed by 0.1 eV, has peaks of 4.5 at 4.4 eV, 6.2 at 5.8 eV, 4.8 at 7.3 eV and 4.1 at 9.7 eV.", "Sunlight (AM1.5G) offers 1.1 mA/cm² above the band gap of 3.19 eV, of which a film 500 nm thick on a mirror, with no reflection at its front, absorbs 0.0 by direct transitions. With only the radiative loss of a perfect absorber with that gap, a film's efficiency would be 0.0%. With so indirect a gap a real film also absorbs with a phonon's help, as silicon does, and could be far more efficient.", "Spin–orbit coupling, which is left out, narrows the least direct gap by 0.59 eV, and may move the onsets by as much. A solar cell's efficiency could be far from this one.", "The remaining notes are on the crystal's structure and ground state.", "Learned potentials relaxed some other structures of this formula and put them higher, and DFT didn't calculate them, so one may still be lower.", "Without spin–orbit coupling, a wide gap in r²SCAN of an oxide of Bi is typically within about 10% of the measured edge of absorption."]}, "run_times": {"this_property": ["HSE06 single point with band energies (20 atoms, 36 k-points, bands at 6 k-points): 30 s on 16 vCPUs (AMD EPYC).", "r²SCAN single point with independent-particle optics (20 atoms, 60 k-points, 169 bands, k·p interpolation between the k-points): 1.7 min on 4 vCPUs (AMD EPYC).", "r²SCAN single point with independent-particle optics (20 atoms, 60 k-points, 1 k-point for the optics, 53 empty bands): 35 s on 4 vCPUs (AMD EPYC).", "Together these used 17 vCPU-minutes."]}}